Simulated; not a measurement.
{"formula": "Pt7InAs2", "space_group": "I4/mmm", "property": "plasma frequency and Fermi velocity", "method": {"name": "r²SCAN", "program": "Our DFT code and BoltzTraP2 26.3.1", "known_error": "In our tests on 28 metals, its plasma frequencies missed the measured ones by 13% in the median and were mostly too high, most of all in the magnets Fe and FeSn, at 1.7 and 2.6 times the measured."}, "notes": ["BoltzTraP2 interpolated the bands from 302 irreducible k-points. The sums over the Fermi surface are at 300 K, without spin–orbit coupling. The plasma frequency is Drude's, unscreened. All electrons are taken to have one mean free path λ, which isn't calculated. Correlations that make electrons heavier are left out."], "structure": {"cell": {"a": 3.969, "c": 21.147}, "sites": [["Pt", "2a", 0, 0, 0], ["Pt", "4d", 0, 0.5, 0.25], ["Pt", "8g", 0, 0.5, 0.0979], ["In", "2b", 0, 0, 0.5], ["As", "4e", 0, 0, 0.1714]], "relaxed_in": "r²SCAN", "starting_structure": "a calculated one from the Alexandria database"}, "values": {"plasma_frequency_eV": 4.83, "rms_fermi_velocity_1e5_m_per_s": 7.46, "resistivity_times_mean_free_path_1e-16_ohm_m2": 16.7, "lowest_plasma_frequency_eV": 4.69, "highest_plasma_frequency_eV": 5.11, "resistivity_times_mean_free_path_along_best_axis_1e-16_ohm_m2": 15.0, "resistivity_times_mean_free_path_along_worst_axis_1e-16_ohm_m2": 17.7}, "ground_state": {"method": "r²SCAN", "program": "our DFT code", "energy_above_hull_meV_per_atom": 57, "magnetic_order": "none"}, "repeats": [{"of": "a sum over the Fermi surface", "report": ["Fermi surface at 300 K, on the structure that our DFT code relaxed, by BoltzTraP2 on VASP's bands in r²SCAN without spin–orbit coupling.", "The plasma frequency is 4.68 eV in the ab plane and 5.11 along c, with a root mean square of 4.83. The root-mean-square velocity is 7.46 × 10⁵ m/s. On its own k-mesh and at 300 K, this sum has 0.27 states per eV and atom at the Fermi level.", "With one mean free path for all electrons, the resistivity times that path is 17.8 × 10⁻¹⁶ Ω m² in the ab plane and 15.0 along c, with a harmonic mean of 16.7.", "Each run chooses its own uniform k-mesh, which here has 3,456 points, so part of any difference from another run may be the mesh's."], "run_times": {"this_calculation": ["BoltzTraP2, band interpolation and Boltzmann transport, 3 runs (10 atoms, 7 bands): from 6 s (302 irreducible k-points) to 9 s (157 irreducible k-points) on 4 vCPUs (AMD EPYC), summing to 23 s."]}}], "notes_on_the_results": {"notes": ["The plasma frequency is 4.69 eV in the ab plane and 5.11 along c, with a root mean square of 4.83. On their own k-mesh, these sums have 0.27 states per eV and atom at the Fermi level.", "The resistivity times λ is 17.7 × 10⁻¹⁶ Ω m² in the ab plane and 15.0 along c, with a harmonic mean of 16.7."]}, "run_times": {"this_property": ["Our DFT code, r²SCAN single point with band energies (10 atoms, 256 k-points, bands at 65 k-points): 17 s on 4 vCPUs (AMD EPYC).", "Our DFT code, r²SCAN single point with band energies, 4 runs (10 atoms, 256 k-points): from 9 s (bands at 157 k-points) to 16 s (bands at 320 k-points) on 16 vCPUs (AMD EPYC), summing to 47 s.", "BoltzTraP2, band interpolation and Boltzmann transport, 3 runs (10 atoms, 7 bands): from 8 s (65 irreducible k-points) to 10 s (157 irreducible k-points) on 4 vCPUs (AMD EPYC), summing to 27 s.", "Together these used 15 vCPU-minutes."]}}